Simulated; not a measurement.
{"series": "Permittivity and gap: anatase TiO₂ with n times 1 La for Ti and 1 Ta for Ti, in the lowest arrangement found, stress-free", "what_changes": "the share", "about": "These values are gathered from the members' own records, and the series may have further members that aren't given here. A pair of members is compared in the methods that have both. The methods disagree on it if two put it in opposite orders, each by more than any stated margin, and it's otherwise too close to tell if one is within that margin. Signs are counted likewise. A percentage is null where the mean size is within the margin. Agreement between methods doesn't show that they're right.", "quantities": [{"quantity": "1000 over the mean static permittivity", "methods_and_checks": [{"for": ["n = 0"], "about": "DFT in VASP at 0 K, in small ordered cells, from structures that the learned potential PET-MAD proposed. Each functional has its own relaxations. A ferroelectric cell's permittivity is that of one frozen domain. So a dopant or strain that makes it more polar can lower it here, and yet raise it at room temperature, by bringing the Curie point nearer. No such permittivity has a check against measurements. Of the checks against measurements that bear on such cells, r²SCAN+rVV10 passed 1 and missed 2, as the members' records say."}, {"for": ["n = 1 in 16 formula units, Ti₁₄LaTaO₃₂", "n = 1 in 8 formula units, Ti₆LaTaO₁₆"], "about": "DFT in VASP at 0 K, in small ordered cells, from structures that the learned potential PET-MAD proposed. Each functional has its own relaxations. A ferroelectric cell's permittivity is that of one frozen domain. So a dopant or strain that makes it more polar can lower it here, and yet raise it at room temperature, by bringing the Curie point nearer. No such permittivity has a check against measurements. Of the checks against measurements that bear on such cells, r²SCAN+rVV10 passed 1 and missed 3, as the members' records say. It missed the check of changes with doping and alloying. A doped cell is one arrangement in one shape of cell, either of which can decide the sign of a change."}], "members": [{"member": "n = 0", "r²SCAN+rVV10": 21.0, "PBEsol": 19.3, "LDA": 22.4}, {"member": "n = 1 in 16 formula units, Ti₁₄LaTaO₃₂", "note": "By formal charges, its ions' shifts give a polarisation in µC/cm² of 3.4 in r²SCAN+rVV10, 3.4 in PBEsol and 3.2 in the LDA. Its own record lists a doubt.", "r²SCAN+rVV10": 28.9, "PBEsol": 27.2, "LDA": 30.4}, {"member": "n = 1 in 8 formula units, Ti₆LaTaO₁₆", "note": "By formal charges, its ions' shifts give a polarisation in µC/cm² of 6.4 in r²SCAN+rVV10, 6 in PBEsol and 7.7 in the LDA. Its own record lists a doubt.", "r²SCAN+rVV10": 24.0, "PBEsol": 23.8, "LDA": 21.2}], "agreement": {"margin": 0.4, "all methods": {"on_each_member's_sign": {"agree": 3, "disagree": 0}, "on_each_pair's_order": {"agree": 2, "disagree": 1}}, "PBEsol against r²SCAN+rVV10": {"on_each_member's_sign": {"agree": 3, "disagree": 0}, "on_each_pair's_order": {"agree": 3, "disagree": 0}, "mean_difference": -1.2, "mean_absolute_difference_as_percent_of_the_mean_size": 4.9, "mean_absolute_difference_in_changes_between_members_as_percent_of_their_mean_size": 19.0}, "LDA against r²SCAN+rVV10": {"on_each_member's_sign": {"agree": 3, "disagree": 0}, "on_each_pair's_order": {"agree": 2, "disagree": 1}, "mean_difference": 0.0333, "mean_absolute_difference_as_percent_of_the_mean_size": 7.7, "mean_absolute_difference_in_changes_between_members_as_percent_of_their_mean_size": 54.4}}}, {"quantity": "the permittivity between fields of ±1 MV/cm along the most polarisable axis", "methods_and_checks": [{"for": ["n = 0"], "about": "DFT in VASP at 0 K, in small ordered cells, from structures that the learned potential PET-MAD proposed. Each functional has its own relaxations. Of the checks against measurements that bear on such cells, r²SCAN+rVV10 passed none and missed 1, as the members' records say."}, {"for": ["n = 1 in 16 formula units, Ti₁₄LaTaO₃₂", "n = 1 in 8 formula units, Ti₆LaTaO₁₆"], "about": "DFT in VASP at 0 K, in small ordered cells, from structures that the learned potential PET-MAD proposed. Each functional has its own relaxations. Of the checks against measurements that bear on such cells, r²SCAN+rVV10 passed none and missed 1, as the members' records say. A doped cell is one arrangement in one shape of cell, either of which can decide the sign of a change."}], "members": [{"member": "n = 0", "r²SCAN+rVV10": 57.3, "PBEsol": 62.6, "LDA": 53.1}, {"member": "n = 1 in 16 formula units, Ti₁₄LaTaO₃₂", "note": "Its own record lists a doubt.", "r²SCAN+rVV10": 40.6, "PBEsol": 43.3, "LDA": 38.3}, {"member": "n = 1 in 8 formula units, Ti₆LaTaO₁₆", "note": "Its own record lists a doubt.", "r²SCAN+rVV10": 44.8, "PBEsol": 50.8, "LDA": 40.8}], "agreement": {"margin": 1.6, "all methods": {"on_each_member's_sign": {"agree": 3, "disagree": 0}, "on_each_pair's_order": {"agree": 3, "disagree": 0}}, "PBEsol against r²SCAN+rVV10": {"on_each_member's_sign": {"agree": 3, "disagree": 0}, "on_each_pair's_order": {"agree": 3, "disagree": 0}, "mean_difference": 4.67, "mean_absolute_difference_as_percent_of_the_mean_size": 9.8, "mean_absolute_difference_in_changes_between_members_as_percent_of_their_mean_size": 19.8}, "LDA against r²SCAN+rVV10": {"on_each_member's_sign": {"agree": 3, "disagree": 0}, "on_each_pair's_order": {"agree": 3, "disagree": 0}, "mean_difference": -3.5, "mean_absolute_difference_as_percent_of_the_mean_size": 7.4, "mean_absolute_difference_in_changes_between_members_as_percent_of_their_mean_size": 11.4}}}, {"quantity": "the gap, in eV", "methods_and_checks": [{"for": ["n = 0"], "about": "DFT in VASP at 0 K, in small ordered cells, from structures that the learned potential PET-MAD proposed. Each functional has its own relaxations, but for the hybrids and any G₀W₀, which are on the r²SCAN+rVV10 structures. Of the checks against measurements that bear on such cells, HSE06 passed 1 and missed none, as the members' records say."}, {"for": ["n = 1 in 16 formula units, Ti₁₄LaTaO₃₂", "n = 1 in 8 formula units, Ti₆LaTaO₁₆"], "about": "DFT in VASP at 0 K, in small ordered cells, from structures that the learned potential PET-MAD proposed. Each functional has its own relaxations, but for the hybrids and any G₀W₀, which are on the r²SCAN+rVV10 structures. Of the checks against measurements that bear on such cells, HSE06 passed 1 and missed none, as the members' records say. A doped cell is one arrangement in one shape of cell, either of which can decide the sign of a change."}], "members": [{"member": "n = 0", "r²SCAN+rVV10": 2.55, "PBEsol": 2.14, "LDA": 2.11, "HSE06": 3.69, "dielectric-dependent hybrid": 3.5, "G₀W₀": 3.91}, {"member": "n = 1 in 16 formula units, Ti₁₄LaTaO₃₂", "note": "Its own record lists a doubt.", "r²SCAN+rVV10": 2.35, "PBEsol": 1.97, "LDA": 1.91, "HSE06": 3.48, "dielectric-dependent hybrid": 3.46}, {"member": "n = 1 in 8 formula units, Ti₆LaTaO₁₆", "note": "Its own record lists a doubt.", "r²SCAN+rVV10": 2.62, "PBEsol": 2.14, "LDA": 2.24, "HSE06": 3.76, "dielectric-dependent hybrid": 3.77}], "agreement": {"margin": 0.02, "all methods": {"on_each_member's_sign": {"agree": 3, "disagree": 0}, "on_each_pair's_order": {"agree": 2, "disagree": 0, "too_close_to_tell": 1}}, "PBEsol against r²SCAN+rVV10": {"on_each_member's_sign": {"agree": 3, "disagree": 0}, "on_each_pair's_order": {"agree": 2, "disagree": 0, "too_close_to_tell": 1}, "mean_difference": -0.423, "mean_absolute_difference_as_percent_of_the_mean_size": 16.9, "mean_absolute_difference_in_changes_between_members_as_percent_of_their_mean_size": 37.0}, "LDA against r²SCAN+rVV10": {"on_each_member's_sign": {"agree": 3, "disagree": 0}, "on_each_pair's_order": {"agree": 3, "disagree": 0}, "mean_difference": -0.42, "mean_absolute_difference_as_percent_of_the_mean_size": 16.8, "mean_absolute_difference_in_changes_between_members_as_percent_of_their_mean_size": 22.2}, "HSE06 against r²SCAN+rVV10": {"on_each_member's_sign": {"agree": 3, "disagree": 0}, "on_each_pair's_order": {"agree": 3, "disagree": 0}, "mean_difference": 1.14, "mean_absolute_difference_as_percent_of_the_mean_size": 45.3, "mean_absolute_difference_in_changes_between_members_as_percent_of_their_mean_size": 3.7}, "dielectric-dependent hybrid against r²SCAN+rVV10": {"on_each_member's_sign": {"agree": 3, "disagree": 0}, "on_each_pair's_order": {"agree": 3, "disagree": 0}, "mean_difference": 1.07, "mean_absolute_difference_as_percent_of_the_mean_size": 42.7, "mean_absolute_difference_in_changes_between_members_as_percent_of_their_mean_size": 74.1}}}]}